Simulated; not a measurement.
{"formula": "Ba3PtBi3", "space_group": "C2/m", "property": "relaxed structure and formation energy", "method": {"name": "r²SCAN+rVV10", "program": "our DFT code"}, "notes": ["A learned potential took the relaxation's first steps, and DFT finished it. No distortion of lower symmetry was looked for, except any that an order of spins or orbitals brings, so the crystal may be unstable against one.", "The hull is built from a list of measured and predicted phases of these elements, in the same method. Most of those were relaxed by a learned potential and then loosely by DFT, which in a few left the potential's cell as it was.", "In our tests the cohesive energies of 22 transition metals missed by 0.4 eV per atom on average, and a compound carries its elements' errors in proportion.", "Without spin–orbit coupling, which lowers free atoms of Tl, Pb, Bi and Po, the cohesive energy is too high.", "The states at the Fermi level are averaged over about 0.1 eV.", "A label such as Ba1 counts that element's sites, in the structure's order.", "The formation energy is relative to bcc Ba, fcc Pt and rhombohedral Bi.", "Our list of phases has no other structure of this formula, so none was compared."], "values": {"formation_energy_eV_per_atom": -0.952, "energy_above_hull_meV_per_atom": 58, "cohesive_energy_eV_per_atom": 3.87, "band_gap_eV": 0.0, "states_at_fermi_level_per_eV_per_atom": 0.38, "unenhanced_sommerfeld_coefficient_mJ_per_K2_per_mol_of_atoms": 0.88, "density_g_per_cm3": 8.15, "volume_Å3_per_atom": 35.91, "magnetic_order": "none", "formation_energy_with_spin_orbit_eV_per_atom": -0.936, "band_gap_with_spin_orbit_eV": 0.0, "states_at_fermi_level_with_spin_orbit_per_eV_per_atom": 0.47, "dimensions_of_bonding": 3, "is_polar": false, "nearest_neighbours_Å": {"Pt–Bi": 2.76, "Bi–Bi": 3.02, "Ba–Bi": 3.45}, "neighbours": {"Ba1": "6 Bi at 3.61 to 3.75 Å, 2 Pt at 3.67 Å and 4 Ba (1 at 3.73, 2 at 4.41 and 1 at 4.50 Å)", "Ba2": "7 Bi at 3.51 to 3.73 Å and 1 Ba at 3.73 Å", "Ba3": "7 Bi at 3.45 to 3.82 Å, 4 Pt (2 at 3.55, 1 at 3.72 and 1 at 3.97 Å) and 4 Ba (1 at 3.84, 2 at 4.41 and 1 at 4.50 Å)", "Pt": "4 Bi (2 at 2.76, 1 at 2.83 and 1 at 2.88 Å) and 5 Ba (2 at 3.55, 2 at 3.67 and 1 at 3.72 Å)", "Bi1": "3 Pt (2 at 2.76 and 1 at 2.88 Å), 6 Ba at 3.55 to 3.82 Å and 2 Bi at 3.71 Å", "Bi2": "1 Pt at 2.83 Å and 7 Ba at 3.45 to 3.72 Å", "Bi3": "1 Bi at 3.02 Å and 7 Ba at 3.51 to 3.75 Å"}, "lowest_mixture_of_other_formulas": [{"formula": "Ba5Bi4", "space_group": "Cmce", "share_of_atoms": 0.643, "formation_energy_eV_per_atom": -1.187, "structure_is_by_analogy": true}, {"formula": "BaPt2Bi2", "space_group": "P2_1/m", "share_of_atoms": 0.357, "formation_energy_eV_per_atom": -0.691, "structure_is_by_analogy": true}], "energy_above_that_mixture_meV_per_atom": 58}, "structure": {"cell": {"a": 12.694, "b": 4.771, "c": 17.446, "beta": 107.89}, "sites": [["Ba", "4i", 0.0318, 0, 0.2411], ["Ba", "4i", 0.1801, 0, 0.0864], ["Ba", "4i", 0.3881, 0, 0.3968], ["Pt", "4i", 0.3193, 0, 0.6038], ["Bi", "4i", 0.1345, 0, 0.4585], ["Bi", "4i", 0.2468, 0, 0.7417], ["Bi", "4i", 0.4469, 0, 0.0666]], "relaxed_in": "r²SCAN+rVV10", "before_relaxation": {"source": "a calculated one from the Alexandria database", "space_group": "C2/m", "cell": {"a": 12.888, "b": 4.834, "c": 17.736, "beta": 107.98}, "sites": [["Ba", "4i", 0.0295, 0, 0.2435], ["Ba", "4i", 0.1801, 0, 0.0855], ["Ba", "4i", 0.3836, 0, 0.3946], ["Pt", "4i", 0.3227, 0, 0.6047], ["Bi", "4i", 0.1344, 0, 0.4608], ["Bi", "4i", 0.2524, 0, 0.743], ["Bi", "4i", 0.4482, 0, 0.0671]]}}, "notes_on_the_results": {"notes": ["The values with spin–orbit coupling rest on a further run, with no atom moved. All the others leave it out. In our tests on six compounds, our DFT code and VASP differed by 0.01 eV per atom on average in the coupling's effect on the formation energy. The coupling's change in the states at the Fermi level is only rough, above all near a band's edge, since its tetrahedra aren't corrected for the bands' curvature.", "No lower state came from starting with parallel or opposed spins."], "on_the_method": {"known_error": "On compounds with a large volume per atom in our tests, it missed measured formation enthalpies by 0.06 eV per atom and volumes by 1.7% on average. Its competing phases and elements may have used any of our builds. Put on one zero, their energies agreed within 0.13 meV per atom in nine of ten, but about one magnetic run in fifty ended in another state."}}, "run_times": {"relaxation_and_ground_state": ["The learned potential PET-MAD, first guess at the structure, which DFT may not use (14 atoms): 16 s on 4 vCPUs (AMD EPYC).", "Our DFT code, r²SCAN+rVV10 single point, 10 runs: from 7 s (14 atoms, 80 k-points, light settings) to 28 s (28 atoms, 40 k-points, spin-polarised, light settings) on 16 vCPUs, summing to 3.1 min.", "Our DFT code, r²SCAN+rVV10 relaxation, 2 runs (14 atoms): 28 s (96 k-points, 6 steps) and 49 s (216 k-points, 4 steps) on 16 vCPUs.", "Our DFT code, r²SCAN+rVV10 single point with band energies (14 atoms, 108 k-points, bands at 144 k-points): 31 s on 16 vCPUs (Intel Xeon).", "Our DFT code, r²SCAN+rVV10 single point with density of states (14 atoms, 54 k-points, 432-point k-mesh for the density of states): 19 s on 16 vCPUs (AMD EPYC).", "Our DFT code, r²SCAN+rVV10+SOC single point with density of states (14 atoms, 54 k-points, 432-point k-mesh for the density of states): 98 s on 16 vCPUs (Intel Xeon).", "Together these used 1.9 vCPU-hours."]}}